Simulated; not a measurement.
{"formula": "Na2YbCdSb2", "space_group": "Pmc2_1", "property": "dielectric response", "method": {"name": "r²SCAN perturbation theory for the field, and r²SCAN+rVV10 finite displacements for the vibrations, at 0 K", "program": "dft", "known_error": "In our tests against measurements, in r²SCAN, electronic permittivities were typically 5% off (81 crystals)."}, "notes": ["The remaining notes are on the crystal's structure and ground state.", "r²SCAN binds trivalent Yb too weakly, by about 0.6 eV for each Yb atom beyond its usual error, and divalent YbCl₂ by 0.4, in our tests against measurement.", "r²SCAN puts ytterbium's filled 4f states too high, so the real gap may be much wider than r²SCAN's."], "caution": "Some of these results are doubtful; see the notes after them.", "values": {"static_permittivity": null, "electronic_permittivity": null, "ionic_permittivity": null, "refractive_index": null, "principal_refractive_indices": null, "birefringence": null, "reflectance_below_the_gap": null, "electronic_polarisability_Å3_per_formula_unit": null, "static_permittivity_tensor": null, "electronic_permittivity_tensor": null, "born_charges_e": null, "infrared_active_frequencies_cm-1": null, "permittivity_that_each_adds": null, "other_optical_frequencies_cm-1": null, "highest_polar_longitudinal_frequency_cm-1": null}, "structure": {"cell": {"a": 4.616, "b": 9.124, "c": 7.695}, "sites": [["Na", "2a", 0, 0.1696, 0], ["Na", "2b", 0.5, 0.0773, 0.316], ["Yb", "2a", 0, 0.4441, 0.3753], ["Cd", "2b", 0.5, 0.313, 0.7116], ["Sb", "2a", 0, 0.1573, 0.5961], ["Sb", "2b", 0.5, 0.3811, 0.0911]], "relaxed_in": "r²SCAN+rVV10", "starting_structure": "a calculated one from the Materials Project"}, "ground_state": {"method": "r²SCAN+rVV10", "program": "dft", "energy_above_hull_meV_per_atom": 0, "magnetic_order": "none"}, "notes_on_the_results": {"notes": ["The numbers that follow are only as calculated, and are too unsure to count as results. In r²SCAN+rVV10 the gap is only 0.09 eV, under our limit of 0.1 eV, below which the response to a field may not be converged.", "Electronic permittivity ε∞, with the ions held: 17.20 along a, 12.84 along b and 16.38 along c, with a mean of 15.47. Well below the gap and above the vibrations, the mean gives a refractive index of 3.934, and the birefringence is 0.565. The least direct gap is only 0.10 eV in r²SCAN+rVV10, whose gaps are usually too narrow, so the electronic permittivity and the figures that grow with it may be too large. In our tests r²SCAN's ε∞ was 7% above measurement in GaAs, but 29% in Cu₂O, whose band edge has d states.", "Born charges in e, as means over directions: Na1 +1.04 (principal values +0.75, +0.92 and +1.46), Na2 +1.38 (principal values +1.00, +1.30 and +1.85), Yb +1.82 (principal values +1.02, +1.98 and +2.45), Cd +1.71 (principal values +1.17, +1.89 and +2.08), Sb1 −2.97 (principal values −3.21, −3.08 and −2.63), Sb2 −2.98 (principal values −3.37, −3.27 and −2.31). For a shift and a field along c they are +0.95, +1.16, +1.97, +1.86, −2.67 and −3.27.", "Static permittivity, with the ions free and the cell held: 24.0 along a, 19.7 along b and 22.8 along c, with a mean of 22.2. Of the 6.68 that the ions add to the mean permittivity, 1.07 comes from the vibration at 116 cm⁻¹ (kinetic energy 66% Na and 21% Sb), 1.02 from that at 117 cm⁻¹ (63% Na and 24% Sb) and 0.87 from that at 142 cm⁻¹ (49% Sb and 45% Cd). The lowest vibration that adds 0.1 or more is at 63 cm⁻¹ (43% Cd, 31% Yb and 24% Sb), and adds 0.14. The polar vibrations' mean frequency, weighted by what each adds and taken over inverse squares, is 115 cm⁻¹.", "Optical vibrations at Γ, without the longitudinal shift, run from 46 to 199 cm⁻¹, and number 33. The lowest optical vibration's kinetic energy is 53% Sb and 43% Cd, and the highest one's 94% Na. With the field that a long polar wave brings, the highest frequency in any direction is 208 cm⁻¹.", "Spin–orbit coupling closes the gap in r²SCAN+rVV10, so these values, which leave it out, may be far off.", "The remaining notes are on the crystal's structure and ground state.", "Spin–orbit coupling takes the ground state's density of states at the Fermi level from 0.00 to 3.11 per eV per atom."]}, "run_times": {"this_property": ["r²SCAN+rVV10 finite-difference Γ-point phonons with their ground state (12 atoms, 120 k-points): 48 min on 16 vCPUs (Intel Xeon).", "r²SCAN DFPT permittivity and Born charges with their ground state (12 atoms, 120 k-points, 1,280-point k-mesh for the field's response in a reduced basis): 6.7 min on 16 vCPUs (AMD EPYC).", "r²SCAN DFPT permittivity and Born charges with their ground state (12 atoms, 480 k-points, 3,696-point k-mesh for the field's response in a reduced basis): 30 min on 32 vCPUs (Intel Xeon).", "Together these used 31 vCPU-hours."]}}